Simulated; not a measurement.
{"material": "amorphous SiO₂/largely crystalline HfO₂ with an oxide layer of 50% Lu and 50% Pa", "family": "dipole layers between amorphous silica and largely crystalline hafnia", "design": {"dopant": "Lu", "codopant": "Pa", "share": 50}, "added_cations_1e14_per_cm2": {"Lu": 3.63, "Pa": 3.63}, "method": "Learned potentials made this structure. NEP89 quenched the two films, and PET-MAD relaxed them, and then, with every mass set to 25 u, melted the middle of the stack at 5000 K, held it at 3200 K for 4.5 ps, cooled it to 1400 K in 9 ps and then to 100 K, and relaxed it. r²SCAN at 500 eV (PAW, Γ point, dipole correction) then relaxed it for up to 12 steps, towards 0.12 eV/Å. Atoms tagged 0 stayed where the potentials put them, and those tagged 2 moved as one body. The undoped stacks' and crystalline oxides' values were calculated beforehand in the DFT code, with the same PAW files. A threshold shift is the vacuum step of a blank, which is the same stack with a layer of HfO₂, less this stack's.", "check_against_measurements": "This method missed its check: for six elements, differences between mean shifts were 0.32 V off, where 0.25 was allowed and predicting no change gives 0.44. That supports a large change's direction, and not its size. The other quantities are unchecked. No measured shift was compared for Lu. No measured shift was compared for Pa.", "limits": "There is no silicon channel, gate metal or fixed charge, and the layer was put at the interface by hand. The potentials have no explicit long-range electrostatics. PET-MAD's energies favour large dipoles more than r²SCAN's do, so it probably exaggerates differences between layers. The slab's free faces can set its gap. The melt's height is fixed by an assumed volume for each oxide, which the added thickness mostly repeats.", "note": "This is one small glass. Its step scatters from glass to glass by 0.6 to 1.2 V, depending on the layer, so only the mean of many is a prediction. A state's shares are as the DFT code divides it among the atoms, and another division would give other shares.", "zero_of_the_shifts": "The blank only adds HfO₂ to HfO₂, which should shift nothing, yet its vacuum step lies 0.26 ± 0.05 V from that of the stack with no layer, for an unknown cause. So the zero of these shifts is unsure by about that much, and those from the blank were mostly more negative than the measured ones.", "threshold_shift_of_all_cells_V": {"mean": 0.011, "standard_error": 0.061, "cells": 128, "mean_from_the_stack_with_no_layer": 0.276}, "r2SCAN": {"vacuum_step_hafnia_less_silica_eV": -2.0, "slab_gap_eV": 2.899, "highest_filled_state_shares": {"O": 0.9, "Si": 0.01, "Hf": 0.0, "Pa": 0.01, "Lu": 0.07}, "lowest_empty_state_shares": {"O": 0.12, "Si": 0.0, "Hf": 0.01, "Pa": 0.86, "Lu": 0.0}, "threshold_shift_V": 1.084, "largest_force_left_eV_per_angstrom": 0.542, "dopants": {"Lu": {"effective_coordination_number": 4.76, "oxygen_bond_angstrom": 2.172, "share_of_its_oxygens_on_Si": 0.81, "share_of_its_oxygens_on_Hf": 0.19}, "Pa": {"effective_coordination_number": 5.71, "oxygen_bond_angstrom": 2.191, "share_of_its_oxygens_on_Si": 0.33, "share_of_its_oxygens_on_Hf": 0.52}}, "Si_O_Si_bridges": 38, "oxygens_on_one_Si": 20, "O_O_bonds": 0}, "structure_from_the_learned_potentials": {"cell_angstrom": [10.5, 10.5, 30.0], "elements": "O O O O O O O O O O Si O O Si O Si O Si Si Si O O Si O Si Si O O O O O O O O O Si Si Si Si O O O O Si Si Si Si O O O O O O Si O Si Si Si O Si Si O O O Si O O O O O O O O O Hf O O Hf O O O O Hf Hf O Hf Hf O O O O O O O Hf Hf Hf O O O Hf O O O O Hf O O O O O Hf Hf O O O O Hf O O O Hf Hf O O Hf Hf O O O Hf O Hf O O Hf Hf O Hf O Hf O O O O O O O O O Pa O O Lu O O O O O Lu O Lu Pa Pa Lu O O Pa", "tags": "111111010110011001101100110001111110100000001100101011010100010101000000212212122222111121121111122112211112221212222211212122112222211111212211111111111111111111111111", "positions_angstrom": [[10.07, 9.75, 16.233], [4.148, 5.814, 10.557], [9.618, 0.597, 13.801], [1.482, 0.36, 9.995], [9.902, 3.908, 10.502], [1.68, 5.696, 16.478], [4.453, 9.65, 6.974], [7.192, 5.417, 13.816], [8.537, 1.467, 6.526], [9.11, 6.33, 11.395], [2.894, 5.84, 11.601], [7.376, 3.233, 5.213], [0.946, 4.693, 7.214], [6.301, 4.385, 14.722], [5.974, 0.004, 10.77], [6.876, 3.673, 9.136], [5.668, 2.308, 6.738], [6.017, 9.187, 11.761], [1.969, 1.048, 11.38], [7.638, 4.477, 6.254], [7.481, 4.717, 10.184], [6.961, 2.123, 9.618], [7.037, 1.801, 5.998], [3.736, 7.984, 9.033], [9.522, 0.596, 15.443], [10.461, 10.3, 9.718], [4.227, 7.091, 6.627], [0.634, 2.072, 6.806], [2.06, 8.692, 7.108], [7.453, 8.811, 12.439], [1.333, 2.539, 11.64], [1.69, 5.07, 10.793], [4.074, 1.255, 14.976], [1.315, 10.489, 12.471], [9.684, 10.192, 11.153], [10.15, 5.696, 7.238], [10.229, 10.089, 12.697], [1.544, 3.213, 7.544], [5.978, 0.838, 9.385], [6.539, 0.26, 5.621], [0.088, 8.867, 8.94], [5.784, 6.479, 8.603], [7.687, 3.846, 7.752], [4.573, 2.698, 7.864], [5.11, 9.83, 17.464], [4.838, 7.042, 9.79], [0.469, 8.68, 7.358], [9.09, 5.178, 6.113], [5.862, 0.794, 17.347], [5.279, 3.87, 8.778], [5.71, 7.9, 10.81], [10.352, 9.984, 6.582], [3.462, 1.162, 11.891], [3.012, 0.392, 15.888], [9.738, 0.863, 8.713], [0.987, 3.663, 10.502], [5.798, 6.813, 6.996], [9.025, 5.253, 10.212], [4.536, 1.378, 8.819], [9.944, 0.983, 7.112], [3.575, 8.362, 7.444], [4.57, 7.519, 19.17], [6.461, 5.6, 6.167], [7.946, 0.308, 15.805], [6.073, 9.755, 6.837], [1.929, 10.141, 14.976], [9.519, 5.755, 8.731], [6.605, 8.215, 6.685], [3.15, 3.108, 7.203], [6.627, 10.364, 8.253], [1.504, 2.949, 9.131], [10.481, 7.232, 6.841], [4.631, 1.29, 22.97], [1.322, 7.526, 19.068], [1.128, 8.011, 24.36], [1.126, 9.265, 22.776], [6.393, 10.408, 20.938], [6.377, 5.427, 23.259], [0.974, 2.38, 18.957], [1.131, 6.54, 22.972], [6.377, 4.052, 24.73], [8.124, 9.267, 22.777], [9.878, 5.428, 23.259], [4.63, 2.76, 24.361], [9.918, 5.121, 20.996], [1.103, 3.708, 20.673], [9.865, 1.12, 19.495], [9.871, 2.577, 20.933], [8.128, 6.543, 22.969], [8.144, 2.27, 19.114], [4.606, 2.18, 19.225], [1.131, 4.014, 22.78], [6.336, 5.158, 21.162], [6.371, 7.858, 20.955], [2.932, 6.343, 19.576], [1.128, 8.933, 20.633], [2.759, 1.153, 19.269], [2.88, 1.612, 24.787], [2.878, 4.053, 24.738], [9.756, 7.446, 17.224], [8.115, 3.736, 20.655], [9.873, 1.614, 24.787], [2.88, 6.864, 24.787], [4.483, 10.105, 18.984], [4.947, 9.327, 12.938], [6.284, 6.378, 19.54], [7.884, 7.65, 18.918], [6.378, 9.304, 24.735], [8.129, 1.295, 22.961], [4.628, 6.542, 22.968], [2.931, 10.377, 21.033], [9.876, 0.177, 23.26], [4.589, 3.672, 20.668], [6.377, 6.861, 24.786], [9.878, 6.863, 24.785], [4.634, 9.266, 22.774], [4.625, 4.015, 22.778], [2.878, 0.178, 23.259], [2.87, 7.815, 21.031], [5.113, 5.206, 15.45], [1.127, 1.29, 22.976], [4.571, 8.943, 20.696], [4.63, 8.011, 24.359], [9.787, 10.385, 21.114], [2.878, 9.304, 24.728], [8.128, 2.761, 24.356], [6.408, 1.243, 19.363], [1.054, 10.351, 19.218], [8.128, 4.019, 22.774], [6.383, 1.61, 24.784], [8.127, 8.012, 24.361], [9.876, 4.055, 24.731], [6.38, 0.175, 23.259], [2.885, 5.109, 21.177], [2.52, 7.55, 14.689], [8.2, 8.892, 16.994], [8.111, 8.97, 20.583], [9.838, 7.868, 20.655], [1.128, 2.763, 24.364], [1.419, 4.945, 19.093], [2.879, 5.425, 23.264], [9.873, 9.305, 24.732], [8.122, 7.962, 15.225], [2.27, 3.469, 15.084], [8.311, 10.214, 18.9], [10.196, 6.259, 14.513], [4.621, 5.042, 19.193], [5.609, 3.156, 13.786], [3.883, 9.61, 16.473], [6.39, 2.651, 20.892], [0.909, 3.653, 16.671], [6.219, 8.72, 17.257], [10.273, 8.609, 13.347], [3.192, 5.531, 14.92], [10.162, 1.936, 16.077], [2.576, 7.347, 12.01], [2.776, 2.58, 20.799], [9.839, 4.574, 17.524], [3.244, 4.849, 12.867], [2.94, 9.059, 13.174], [7.105, 3.424, 15.755], [3.619, 2.699, 13.383], [0.627, 7.782, 15.494], [9.9, 6.235, 18.98], [6.262, 1.608, 15.364], [7.921, 5.116, 19.191], [2.589, 1.291, 17.19], [8.436, 7.088, 13.328]]}, "structure_after_r2SCAN": {"cell_angstrom": [10.5, 10.5, 30.0], "elements": "O O O O O O O O O O Si O O Si O Si O Si Si Si O O Si O Si Si O O O O O O O O O Si Si Si Si O O O O Si Si Si Si O O O O O O Si O Si Si Si O Si Si O O O Si O O O O O O O O O Hf O O Hf O O O O Hf Hf O Hf Hf O O O O O O O Hf Hf Hf O O O Hf O O O O Hf O O O O O Hf Hf O O O O Hf O O O Hf Hf O O Hf Hf O O O Hf O Hf O O Hf Hf O Hf O Hf O O O O O O O O O Pa O O Lu O O O O O Lu O Lu Pa Pa Lu O O Pa", "tags": "111111010110011001101100110001111110100000001100101011010100010101000000212212122222111121121111122112211112221212222211212122112222211111212211111111111111111111111111", "positions_angstrom": [[9.86, 9.828, 16.111], [4.147, 5.821, 10.566], [9.598, 0.694, 13.667], [1.501, 0.368, 9.931], [9.918, 3.883, 10.514], [2.11, 5.641, 16.835], [4.453, 9.65, 6.974], [7.285, 5.306, 13.652], [8.537, 1.467, 6.526], [9.183, 6.319, 11.35], [2.872, 5.916, 11.573], [7.376, 3.233, 5.213], [0.946, 4.693, 7.214], [6.281, 4.387, 14.567], [5.999, 0.008, 10.772], [6.876, 3.673, 9.136], [5.668, 2.308, 6.738], [6.075, 9.186, 11.738], [2.017, 1.028, 11.304], [7.638, 4.477, 6.254], [7.496, 4.708, 10.188], [6.959, 2.125, 9.622], [7.037, 1.801, 5.998], [3.736, 7.984, 9.033], [9.345, 0.666, 15.287], [10.475, 10.304, 9.686], [4.227, 7.091, 6.627], [0.634, 2.072, 6.806], [2.06, 8.692, 7.108], [7.546, 8.762, 12.302], [1.416, 2.551, 11.625], [1.681, 5.102, 10.779], [3.794, 1.236, 14.721], [1.347, 10.502, 12.417], [9.702, 10.218, 11.115], [10.15, 5.696, 7.238], [10.248, 10.13, 12.643], [1.544, 3.213, 7.544], [5.978, 0.838, 9.385], [6.539, 0.26, 5.621], [0.088, 8.867, 8.94], [5.784, 6.479, 8.603], [7.687, 3.846, 7.752], [4.573, 2.698, 7.864], [4.899, 9.762, 17.178], [4.834, 7.043, 9.78], [0.469, 8.68, 7.358], [9.09, 5.178, 6.113], [5.612, 0.737, 17.053], [5.279, 3.87, 8.778], [5.676, 7.907, 10.82], [10.352, 9.984, 6.582], [3.508, 1.145, 11.795], [2.776, 0.428, 15.692], [9.738, 0.863, 8.713], [1.007, 3.68, 10.49], [5.798, 6.813, 6.996], [9.041, 5.22, 10.188], [4.536, 1.378, 8.819], [9.944, 0.983, 7.112], [3.575, 8.362, 7.444], [4.266, 7.341, 18.742], [6.461, 5.6, 6.167], [7.758, 0.311, 15.516], [6.073, 9.755, 6.837], [1.662, 10.088, 14.887], [9.519, 5.755, 8.731], [6.605, 8.215, 6.685], [3.15, 3.108, 7.203], [6.627, 10.364, 8.253], [1.504, 2.949, 9.131], [10.481, 7.232, 6.841], [4.282, 1.094, 22.617], [0.949, 7.398, 18.68], [0.78, 7.815, 24.006], [0.777, 9.069, 22.423], [6.104, 10.231, 20.655], [6.028, 5.23, 22.906], [0.666, 2.235, 18.684], [0.782, 6.344, 22.618], [6.028, 3.856, 24.376], [7.776, 9.071, 22.423], [9.529, 5.232, 22.906], [4.281, 2.563, 24.008], [9.529, 4.94, 20.678], [0.742, 3.551, 20.381], [9.535, 0.957, 19.18], [9.532, 2.388, 20.627], [7.779, 6.346, 22.616], [7.816, 2.101, 18.82], [4.257, 2.029, 18.946], [0.782, 3.818, 22.426], [5.995, 4.994, 20.788], [6.033, 7.659, 20.57], [2.591, 6.133, 18.946], [0.816, 8.742, 20.266], [2.44, 1.012, 19.046], [2.531, 1.416, 24.434], [2.529, 3.857, 24.384], [9.546, 7.512, 16.973], [7.79, 3.578, 20.312], [9.524, 1.417, 24.433], [2.531, 6.667, 24.434], [4.297, 9.976, 18.709], [5.063, 9.364, 12.981], [5.956, 6.183, 19.138], [7.586, 7.469, 18.571], [6.029, 9.107, 24.382], [7.78, 1.099, 22.608], [4.279, 6.346, 22.615], [2.606, 10.179, 20.693], [9.527, -0.019, 22.907], [4.237, 3.545, 20.328], [6.028, 6.665, 24.433], [9.529, 6.667, 24.432], [4.285, 9.07, 22.421], [4.276, 3.818, 22.425], [2.529, -0.019, 22.906], [2.534, 7.62, 20.558], [5.239, 5.351, 15.343], [0.778, 1.094, 22.623], [4.23, 8.697, 20.339], [4.281, 7.815, 24.006], [9.45, 10.207, 20.772], [2.53, 9.108, 24.375], [7.779, 2.565, 24.002], [6.068, 1.096, 19.122], [0.745, 10.2, 18.879], [7.779, 3.823, 22.42], [6.034, 1.414, 24.431], [7.778, 7.816, 24.007], [9.528, 3.859, 24.378], [6.032, -0.022, 22.906], [2.543, 4.947, 20.738], [2.498, 7.566, 14.647], [7.976, 8.85, 16.701], [7.772, 8.797, 20.257], [9.506, 7.693, 20.32], [0.779, 2.567, 24.01], [0.913, 4.781, 18.8], [2.53, 5.229, 22.911], [9.524, 9.108, 24.378], [7.901, 7.893, 14.976], [2.152, 3.597, 15.009], [7.989, 10.059, 18.6], [10.328, 6.452, 14.516], [4.33, 4.836, 18.791], [5.4, 3.261, 13.674], [3.614, 9.622, 16.251], [6.049, 2.502, 20.588], [0.864, 3.566, 16.646], [5.98, 8.654, 16.899], [10.246, 8.679, 13.351], [3.244, 5.595, 15.001], [10.0, 1.976, 15.965], [2.573, 7.455, 11.888], [2.423, 2.403, 20.536], [9.747, 4.702, 16.958], [3.164, 5.002, 12.894], [3.022, 9.074, 13.117], [7.006, 3.323, 15.554], [3.409, 2.811, 13.225], [0.635, 8.021, 15.461], [9.523, 6.148, 18.617], [6.061, 1.574, 15.087], [7.626, 4.93, 18.81], [2.325, 1.343, 16.952], [8.47, 7.032, 13.224]]}, "run_times": ["melt and quench of 2 cells with the learned potential PET-MAD, 64 runs (168 atoms): 2,762 to 5,632 s each on 4 vCPUs (AMD EPYC, Intel Xeon).", "r²SCAN relaxation, 128 runs (168 atoms): 359 to 2,607 s each on 16 vCPUs (AMD EPYC, Intel Xeon).", "HSE06 single point, 4 runs (168 atoms): 468 to 1,078 s each on 16 vCPUs (AMD EPYC, Intel Xeon)."]}